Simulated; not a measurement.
{"formula": "Na2PuCl5", "space_group": "Cmcm", "property": "electric field gradients and quadrupole couplings", "method": {"name": "r²SCAN+U (U = 1 eV on Pu)", "program": "dft", "known_error": "In our tests on 74 crystals, none a known magnet or with a U, 83 quadrupole couplings lay typically 10% from the measured ones, but small ones can be far off, and in four salts with nearly degenerate d orbitals Fe's Mössbauer splittings were mostly 1.6 to 3 times too large."}, "notes": ["The gradients are for atoms at rest. Vzz is the tensor's principal value of largest size. A coupling is the size of eQVzz/h, for the isotope's tabulated quadrupole moment Q (Stone, IAEA, INDC(NDS)-0833, 2021). A site's number counts its element's sites in the structure's order.", "Spin–orbit coupling is left out, which can move the gradients at and beside Pu. In our tests it moved some heavy elements' by next to nothing, and Bi's in Bi₂Se₃ by over half.", "The gradients are those of the magnetic state, whose order, uneven filling of the orbitals or slight distortion can give a site a gradient or an asymmetry that the structure's symmetry forbids. Where it makes a site's atoms differ, the largest is given. An NQR line leaves out the hyperfine field of that order, which would split it.", "The remaining notes are on the crystal's structure and ground state.", "r²SCAN+U can choose the wrong magnetic order, or give one to a crystal that really has none."], "caution": "Some of these results are doubtful; see the notes after them.", "structure": {"cell": {"a": 5.404, "b": 13.54, "c": 13.726}, "sites": [["Na", "8f", 0, 0.1465, 0.0548], ["Pu", "4c", 0, 0.8091, 0.25], ["Cl", "4c", 0, 0.255, 0.25], ["Cl", "8f", 0, 0.0459, 0.6195], ["Cl", "8f", 0, 0.3086, 0.5852]], "relaxed_in": "r²SCAN+U (U = 1 eV on Pu)", "starting_structure": "a calculated one from the Alexandria database"}, "values": {"sites": {"Na": {"Vzz_1e21_V_per_m2": 0.133, "asymmetry": 0.97, "isotope": "23Na", "quadrupole_coupling_size_MHz": 0.334, "highest_NQR_line_MHz": 0.192}, "Pu": {"Vzz_1e21_V_per_m2": null}, "Cl1": {"Vzz_1e21_V_per_m2": 5.08, "asymmetry": 0.17, "Vzz_axis": "along a", "isotope": "35Cl", "quadrupole_coupling_size_MHz": 10.0, "highest_NQR_line_MHz": 5.04}, "Cl2": {"Vzz_1e21_V_per_m2": 4.16, "asymmetry": 0.0, "Vzz_axis": "towards a neighbouring Pu", "isotope": "35Cl", "quadrupole_coupling_size_MHz": 8.22, "highest_NQR_line_MHz": 4.11}, "Cl3": {"Vzz_1e21_V_per_m2": 2.96, "asymmetry": 0.74, "Vzz_axis": "towards a neighbouring Pu", "isotope": "35Cl", "quadrupole_coupling_size_MHz": 5.85, "highest_NQR_line_MHz": 3.18}}}, "ground_state": {"method": "r²SCAN+U", "program": "dft", "energy_above_hull_meV_per_atom": 50, "magnetic_order": "ferromagnetic", "kind_of_order_is_decided_in_this_method": false}, "notes_on_the_results": {"notes": ["In 10²¹ V/m², Vzz comes out as +27.0 (asymmetry 0.05) at Pu. That isn't given as a value, since the f shell may be partly filled, and this calculation can't be relied on for which of its orbitals are filled.", "By Löwdin's projections, Cl1's p orbital along the axis of Vzz holds 1.75 electrons, and the two across it 1.86 each on average; Cl2's p orbital along the axis of Vzz holds 1.79 electrons, and the two across it 1.88 each on average; Cl3's p orbital along the axis of Vzz holds 1.82 electrons, and the two across it 1.89 each on average. These counts move charge from anions to cations, so they compare only between sites with like neighbours, and to about 0.03 electron. In our tests an imbalance of under 0.2 electron followed the gradient poorly.", "Where the asymmetry is near 1, Vzz's sign and axis say little.", "The remaining notes are on the crystal's structure and ground state.", "The ground state's moments on plutonium are the spins alone, without the orbital moments that spin–orbit coupling brings. The real moments on plutonium, and their order, may be quite different, or they may vanish.", "The magnetic order is undecided, since the lowest states are too close to rank with confidence.", "The electrons with a U may settle in several states, and this is the lowest that a search found in this cell."]}, "run_times": {"this_property": ["r²SCAN+U single point with electric field gradients (16 atoms, 80 k-points, spin-polarised): 18 s on 16 vCPUs (AMD EPYC).", "r²SCAN+U single point (16 atoms, 80 k-points, spin-polarised): 47 s on 16 vCPUs (Intel Xeon).", "Together these used 17 vCPU-minutes."]}}